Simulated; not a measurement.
{"reaction": "Zn(SiH3)Cl → ZnCl + SiH3", "what": "Loss of SiH3 from chloro(silyl)zinc as a radical, in the gas", "ligands": {"SiH3": "silyl"}, "about": "Each species is calculated as one uncharged molecule in vacuum, in its lowest form found, whatever its form in a real solid, liquid or vapour. Molecules are chosen to fill series, and some have never been made.", "series": ["Loss of SiH3 from M(SiH3)Cl as a radical, in the gas", "Loss of X from ZnClX as a radical, in the gas", "Loss of SiH3 from Zn(SiH3)Z as a radical, in the gas"], "method": {"program": "Our DFT code, in Gaussian basis sets, with all electrons and scalar relativity (X2C).", "structures": "Shapes, conformers and spins were searched with the learned potential OrbMol-v2. The lowest few of each spin were then relaxed in PBE0-D3(BJ), which also gave the harmonic vibrations. That used x2c-TZVPPall on C and H, and the energies' basis on other atoms.", "energies": "Single points on those structures, each with a search for lower electronic states, in x2c-TZVPPall (quadruple zeta from K on) with added diffuse functions, and with no counterpoise correction. Open shells are unrestricted, and so is a singlet where that lowers it. Each species has the spin that is lowest in ωB97M-V, which is the main method. ωB97M(2) is a double hybrid.", "CCSD(T)": "On restricted Hartree–Fock orbitals, in x2c-TZVPPall, plus MP2's change on going to x2c-QZVPPall with added diffuse functions. Hf to Hg instead have cc-pwCVTZ-PP and cc-pwCVQZ-PP, with core potentials. The valence is correlated, with any shells just under it, and the rest is frozen. It isn't extrapolated to a complete basis.", "ωB97M-V in PySCF": "A repeat in a second code, PySCF, on the same structures, in def2-TZVPPD, which has core potentials beyond Kr and otherwise no relativity.", "thermal_terms": "An ideal gas at 1 bar, of rigid rotors with PBE0-D3(BJ)'s unscaled harmonic vibrations. The entropy of modes under about 100 cm⁻¹ is damped by Grimme's formula. Only one conformer counts, so entropies and free energies of floppy molecules are rough. All the methods share these terms, and the spin–orbit shift.", "charges_and_bond_orders": "Intrinsic charges and spin populations come from our DFT code's own form of intrinsic atomic orbitals, and bond orders are Wiberg–Mayer indices in similar orbitals.", "spin_orbit_coupling": "Only degenerate radicals' first-order lowering is counted, from their PBE0 orbitals, or for a free atom from our DFT code's built-in PBE atom."}, "check_against_measurements": "On 36 measured main-group bond enthalpies (nearly all to H, halogens or alkyls, and none of them to Ga or In), ωB97M-V is off by a mean of 10 kJ/mol (3.1%), and passes the marks that were set beforehand. Its changes between like molecules are 18% off, and 40 of the 40 clear ones have the right sign. The other methods' mean errors are PBE0-D3(BJ) 4.7% on 39, r²SCAN-D4 5.4% on 39, ωB97M(2) 3.3%, CCSD(T) 3.3% on 38. Cases that the two ωB97M functionals were probably fitted to don't count for those.", "check_of_the_search": "Of 139 random reactions that were searched again, with 2.5 times the effort and other random starts, 0 of 263 species and 2 of 32 saddles came out over 4 kJ/mol lower. The largest fall in a barrier was 41 kJ/mol (13%). The reaction enthalpies moved by a mean of 0.1 kJ/mol (0.04%). That leaves out 1 whose repeat hadn't ended.", "products_less_reactants": {"enthalpy_at_298_K_kJ_per_mol": {"ωB97M-V": 304.6, "PBE0-D3(BJ)": 289.7, "r²SCAN-D4": 285.7, "ωB97M(2)": 302.5, "CCSD(T)": 305.9, "ωB97M-V in PySCF": 298.7}, "agreement": "The 6 values agree on its sign. They span 20 kJ/mol, or 7% of ωB97M-V's.", "its_parts_kJ_per_mol": {"ωB97M-V electronic energy": 311.5, "spin–orbit shift": 0.0, "PBE0-D3(BJ) zero-point energy": -9.6, "heating to 298 K": 2.6}, "PBE0-D3(BJ)_entropy_at_298_K_J_per_mol_K": 152, "ωB97M-V_Gibbs_energy_at_1_bar_kJ_per_mol": {"298 K": 259, "500 K": 227, "700 K": 196}, "D3(BJ)_dispersion's_part_of_PBE0's_value_kJ_per_mol": 4.6}, "the_broken_bond_in_PBE0-D3(BJ)": {"ligand": "SiH3", "distances_Å": {"Zn–Si": 2.327}, "bond_order": 0.76, "relaxed_force_constant_N_per_m": 145, "ligand's_intrinsic_charge_e": -0.36, "ligand's_Bader_charge_e": 0.02, "electronic_energy_to_part_the_unrelaxed_fragments_kJ_per_mol": 298, "their_relaxation_afterwards_kJ_per_mol": {"the rest": -1, "the ligand": -2}}, "ceilings_on_the_rate": {"method": "A rough ceiling, as no path was searched: the equilibrium constant, times the rate at which the two products would rejoin if every collision of hard spheres 5 Å across did so, and at most kT/h. A barrier to rejoining, a change of spin or the need to line up makes the real rate lower, perhaps by powers of ten. It's the forward rate alone, in the high-pressure limit, so a small molecule at a reactor's pressure can be far slower, and a surface far faster. The rates aren't checked against measurements, and an error of 10 kJ/mol changes one 8-fold at 300 °C. The methods share their entropies, whose error can be tenfold too, and isn't in the spread.", "200 °C": {"log10_of_the_rate_per_s": {"ωB97M-V": -15.7, "PBE0-D3(BJ)": -14.0, "r²SCAN-D4": -13.6, "ωB97M(2)": -15.4, "CCSD(T)": -15.8}, "spread_across_methods_in_powers_of_ten": 2.2, "in_ωB97M-V": {"set_by": "the products' parting", "ΔH_kJ_per_mol": 303, "log10_of_the_prefactor_of_exp(−ΔH/RT)_per_s": 17.8}}, "300 °C": {"log10_of_the_rate_per_s": {"ωB97M-V": -9.8, "PBE0-D3(BJ)": -8.5, "r²SCAN-D4": -8.1, "ωB97M(2)": -9.6, "CCSD(T)": -9.9}, "spread_across_methods_in_powers_of_ten": 1.8, "in_ωB97M-V": {"set_by": "the products' parting", "ΔH_kJ_per_mol": 303, "log10_of_the_prefactor_of_exp(−ΔH/RT)_per_s": 17.7}}, "400 °C": {"log10_of_the_rate_per_s": {"ωB97M-V": -5.7, "PBE0-D3(BJ)": -4.6, "r²SCAN-D4": -4.3, "ωB97M(2)": -5.6, "CCSD(T)": -5.8}, "spread_across_methods_in_powers_of_ten": 1.6, "in_ωB97M-V": {"set_by": "the products' parting", "ΔH_kJ_per_mol": 302, "log10_of_the_prefactor_of_exp(−ΔH/RT)_per_s": 17.7}}}, "species": [{"species": "Zn(SiH3)Cl", "name": "chloro(silyl)zinc", "formula": "H3ClSiZn", "spin": "singlet", "starts_relaxed": {"by the learned potential": 24, "by DFT, until clearly higher": 3}, "in_PBE0-D3(BJ)": {"bonds_to_the_centre": [{"ligand": "SiH3", "count": 1, "distances_Å": {"Zn–Si": 2.327}, "bond_order": 0.76, "relaxed_force_constant_N_per_m": 145, "ligand's_intrinsic_charge_e": -0.36}, {"ligand": "Cl", "count": 1, "distances_Å": {"Zn–Cl": 2.099}, "bond_order": 0.38, "relaxed_force_constant_N_per_m": 236, "ligand's_intrinsic_charge_e": -0.74}], "angles_degrees": {"Cl–Zn–Si": [180]}, "centre's_charge_e": {"intrinsic": 1.1, "Bader": 0.58}, "dipole_moment_D": 2.15, "highest_filled_level_eV": -8.33, "orbital_gap_eV": 7.22, "zero_point_energy_kJ_per_mol": 67.2, "entropy_at_298_K_J_per_mol_K": 309, "strongest_harmonic_infrared_bands_[cm⁻¹,km/mol]": [[449, 64], [853, 266], [938, 77], [2206, 55], [2218, 150]], "atoms_Å": "Zn 0.000 0.000 0.000; Si -0.855 1.099 -1.865; H -0.955 2.560 -1.611; H 0.025 0.887 -3.044; H -2.212 0.585 -2.194; Cl 0.774 -0.992 1.680"}}, {"species": "ZnCl", "name": "zinc monochloride", "formula": "ClZn", "spin": "doublet", "⟨S²⟩_in_ωB97M-V": 0.753, "starts_relaxed": {"by the learned potential": 8, "by DFT, until clearly higher": 1}, "in_PBE0-D3(BJ)": {"bonds_to_the_centre": [{"ligand": "Cl", "count": 1, "distances_Å": {"Zn–Cl": 2.141}, "bond_order": 0.5, "relaxed_force_constant_N_per_m": 191, "ligand's_intrinsic_charge_e": -0.76}], "centre's_charge_e": {"intrinsic": 0.76, "Bader": 0.58}, "centre's_intrinsic_spin_population": 0.76, "dipole_moment_D": 2.68, "highest_filled_level_eV": -6.67, "orbital_gap_eV": 3.07, "zero_point_energy_kJ_per_mol": 2.2, "entropy_at_298_K_J_per_mol_K": 244, "strongest_harmonic_infrared_bands_[cm⁻¹,km/mol]": [[376, 42]], "atoms_Å": "Zn 0.000 0.000 0.000; Cl 0.016 0.738 2.009"}}, {"species": "SiH3", "name": "silyl radical", "formula": "H3Si", "smiles": "[SiH3]", "spin": "doublet", "⟨S²⟩_in_ωB97M-V": 0.751}], "run_times": ["search over shapes, conformers and spins, with the learned potential OrbMol-v2, 3 runs (2 to 6 atoms): 11 to 24 s each on 4 vCPUs (AMD EPYC).", "PBE0-D3(BJ) relaxations and vibrations, in our DFT code, 3 runs (2 to 6 atoms): 9 to 151 s each on 4 vCPUs (AMD EPYC).", "single points in four functionals, with PBE0's charges and bond orders, in our DFT code, 3 runs (2 to 6 atoms): 10 to 59 s each on 4 vCPUs (AMD EPYC).", "CCSD(T) in a triple-zeta basis, and MP2 in a quadruple-zeta one, in our DFT code (6 atoms): 24 s on 8 vCPUs (AMD EPYC).", "CCSD(T) in a triple-zeta basis, and MP2 in a quadruple-zeta one, in our DFT code, 2 runs (2 to 4 atoms): 4 to 9 s each on 4 vCPUs (AMD EPYC).", "PBE0-D3(BJ) single points of the two unrelaxed fragments, in our DFT code (2 atoms): 7 s on 4 vCPUs (AMD EPYC)."]}